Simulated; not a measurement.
{"formula": "Na2SeO3", "space_group": "P2_1/c", "property": "barrier to an ion's migration", "of": {"ion": "Na", "charge": 1, "mechanism": "vacancy", "path": "the easiest"}, "method": {"name": "r²SCAN in a supercell, on paths from nudged elastic bands in the learned potential PET-MAD", "program": "The DFT code, with UPET 0.3.1 and ASE 3.30 for the paths", "known_error": "For vacancies of singly charged cations in eleven crystals in our tests, plain r²SCAN missed measured barriers by 0.1 eV on average, and at worst by 0.3 eV."}, "notes": ["The barrier is the least energy, above the lowest form of one isolated vacancy, at which the hops that were found join into an endless path. The energy to make the vacancy, its binding to other defects, and zero-point motion are left out.", "The supercell has 48 atoms and repeats every 8.3 Å, with the crystal's lattice held. The vacancy is made by removing Na⁺, against a uniform background charge, so no polaron goes with it.", "The potential's own figures and the size corrections come from structures that the learned potential PET-MAD relaxed and DFT didn't. The potential was trained on r²SCAN, and has no notion of charge.", "Each energy has its own size correction, for the strain between the defect and its periodic copies, which the potential finds in a cell of 288 atoms.", "An element's sites are numbered in the order in which the structure lists them.", "The search follows a limited number of forms and hops, and can miss a lower path.", "Fixed settings of the search for hops, unless a run says otherwise: BFGS relaxes the defect's forms to 0.015 eV/Å or for 150 steps, whichever comes first. Each hop is first relaxed halfway along, in up to 5 of the roomiest ways past the atoms in between. Only hops that may bear on a barrier, and a few more, get a band, by one of those ways. Another way gets one only if its middle lies below that band's top, so a lower way can be missed. A band starts with 5 to 9 images between its ends, and has springs of 1 eV/Å² and the improved tangent. FIRE moves it to 0.3 eV/Å or for 25 steps, and then, with its top image climbing and looser limits for the others, to 0.04 eV/Å or for 80 steps. A band that passes a resting place is split there. A top image that hasn't settled is then moved on its own, by BFGS. A hop is given up if its ends relax to other places, if over 0.12 eV/Å is left on its top image, or if an atom jumps over 2.2 Å between images. In a larger cell BFGS relaxes each form and saddle to 0.01 eV/Å or for 110 steps, with a saddle kept from moving along its unstable mode, or along its band if none is found. It counts as lost there if its fastest atom's distance to one of its 4 nearest neighbours changes by over 0.3 Å. Any band still running 120 minutes into the search is stopped, and so is any relaxation at 180 minutes.", "Fixed settings of the denser bands in PET-MAD: up to 12 hops that still have no saddle, and may decide the easiest path or the barrier that was asked for, get such bands from two starts, and keep the lower. Those have 7 to 35 images between their ends, whatever number the run has set, and springs of 5 eV/Å². FIRE moves them whole for up to 250 steps, and only then do their top images climb, by BFGS. They are given up 220 minutes into the search, and in this potential the search's other two limits on time are 180 minutes longer than usual.", "Fixed settings of DFT's correction of a hop: it takes up to 10 quasi-Newton steps, which start from the potential's force constants and move no atom over 0.2 Å. They end once the next is predicted to change the energy by under 0.02 eV, or 0.06 after the last that is allowed, and that change is added. A saddle whose first forces reach 0.15 eV/Å (rms) is also tested by a step off it, if any step is left.", "The remaining notes are on the crystal's structure and ground state.", "The gap in r²SCAN is typically 20 to 30% too narrow, by our tests."], "structure": {"cell": {"a": 4.865, "b": 9.942, "c": 6.816, "beta": 91.17}, "sites": [["Na", "4e", 0.2395, 0.087, 0.1497], ["Na", "4e", 0.2576, 0.7468, 0.0884], ["Se", "4e", 0.2761, 0.0836, 0.6872], ["O", "4e", 0.2181, 0.21, 0.8526], ["O", "4e", 0.2531, 0.558, 0.3302], ["O", "4e", 0.3779, 0.5995, 0.837]], "relaxed_in": "r²SCAN", "starting_structure": "a measured one from the Crystallography Open Database"}, "values": {"barrier_eV": 0.47, "path_crosses_the_crystal": "along c", "hops_calculated_in_DFT": [{"between": "Na1 and Na2", "length_Å": 3.39, "saddle_above_the_lowest_form_eV": 0.35}, {"between": "Na1 and Na2", "length_Å": 3.39, "saddle_above_the_lowest_form_eV": 0.47}, {"between": "Na1 and Na2", "length_Å": 3.41, "saddle_above_the_lowest_form_eV": 0.57}], "energy_above_the_lowest_form_eV": {"Na1": 0.0, "Na2": 0.01}, "neighbours_of_the_moving_ion": {"at_the_limiting_saddle": "3 O at 2.16 to 2.52 Å, 2 more O at 2.79 to 2.83 Å and 2 Se at 2.89 to 2.94 Å", "nearest_other_atom_there": "O at 2.96 Å", "nearest_O_there_had_they_not_moved": "1.84 to 2.55 Å", "nearest_O_when_it_is_on_its_lattice_site": "6 at 2.34 to 2.62 Å"}, "size_correction_in_the_barrier_eV": -0.05, "by_the_learned_potential_alone": {"barrier_eV": 0.43, "energies_along_the_limiting_hop_without_size_correction_eV": [0.0, 0.13, 0.35, 0.48, 0.41, 0.19, 0.02], "limiting_hop_bows_by_Å": 0.1}}, "ground_state": {"method": "r²SCAN", "program": "dft", "energy_above_hull_meV_per_atom": 0, "magnetic_order": "none"}, "notes_on_the_results": {"notes": ["As the potential relaxes it, without DFT, the vacancy is lowest at Na1. It is as low at Na2.", "For the lowest vacancy and the other form, DFT's energy is that of a structure which the potential relaxed and DFT didn't, since DFT's forces on it were already small.", "On the potential's vacancy and saddle, r²SCAN found forces of 0.11 eV/Å (rms). Relaxing the saddle in r²SCAN moved atoms by up to 0.07 Å. That took 1 step for the saddle.", "Of 12 candidate hops, the potential has a finished band for 8. With no correction for the cell's size, it has the limiting hop's top at 0.48 eV. The lowest hops that this calculation left to the potential are one from Na1 to Na2, of 3.32 Å, with its top at 0.57 eV; one from Na1 to Na2, of 3.43 Å, at 0.64 eV; one from Na1 to Na1, of 3.52 Å, at 0.67 eV. Those with no finished band include one from Na1 to Na2, of 4.47 Å, whose roughly relaxed middle lies at 2.18 eV.", "By the potential alone, on structures that it relaxed and with its size corrections, joining hops into one network in the bc plane takes 0.09 eV more than its own easiest path.", "Joining hops into one network in all three directions takes 0.57 eV, by a calculation that rests partly on structures which only the potential relaxed.", "In the supercell the potential has 0.48 eV for the saddle that limits its own easiest path, and on the same structures, with no atom moved, a second potential, PET-OMat, has 0.53 eV."]}, "run_times": {"this_property": ["The learned potential PET-MAD, relaxations and nudged elastic bands for a vacancy's hops, then single points of the smaller cell in PET-OMat (47 atoms, at least 8 paths, minima and saddles relaxed again with 287 atoms): 2.0 min on 16 vCPUs (Intel Xeon).", "The learned potential PET-MAD, finite-difference Hessian to precondition DFT's steps, 5 runs (47 atoms): 26 to 34 s each on 4 vCPUs, summing to 2.5 min.", "r²SCAN single point, 8 runs (47 atoms, 1 k-point, charged cell): 11 to 15 s each on 4 vCPUs (AMD EPYC), summing to 1.8 min.", "Together these used 49 vCPU-minutes."]}}